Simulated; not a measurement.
{"formula": "AgMnP2S6", "space_group": "C2", "property": "refractive index and optical absorption", "method": {"name": "r²SCAN+rVV10 by independent particles, moved to HSE06's gap, without excitons, local fields, phonons or spin–orbit coupling", "program": "dft"}, "notes": ["HSE06 can hold up moments and open a false gap in a compound that is really a metal, as many with one d electron or a mixed valence are.", "The remaining notes are on the crystal's structure and ground state.", "r²SCAN+rVV10 can choose the wrong magnetic order, or give one to a crystal that really has none."], "caution": "Some of these results are doubtful; see the notes after them.", "values": {"refractive_index_at_589_nm": null, "onset_of_direct_absorption_at_1_per_μm_eV": null}, "structure": {"cell": {"a": 5.968, "b": 10.615, "c": 6.728, "beta": 104.98}, "sites": [["Ag", "2a", 0, 0, 0], ["Mn", "2a", 0, 0.6768, 0], ["P", "4c", 0.0562, 0.3384, 0.1695], ["S", "4c", 0.2208, 0.5032, 0.2541], ["S", "4c", 0.2351, 0.6829, 0.7574], ["S", "4c", 0.2421, 0.3199, 0.7429]], "relaxed_in": "r²SCAN+rVV10", "starting_structure": "a calculated one, made by putting other elements into a structure from the Materials Project or the Crystallography Open Database and relaxing it with the learned potential PET-OMat"}, "ground_state": {"method": "r²SCAN+rVV10", "program": "dft", "energy_above_hull_meV_per_atom": 9, "magnetic_order": "antiferromagnetic"}, "notes_on_the_results": {"notes": ["The unshifted direct gap is under 0.15 eV. The dipoles grow as one over that gap, and a shift doesn't shrink them, so the absorption near the edge can be far too high. So none of the figures in these notes is given as a value.", "Optical spectrum by independent particles, in the DFT code with r²SCAN+rVV10, without excitons, local fields, phonons or spin–orbit coupling. Every transition is moved up by 0.35 eV, which makes the least direct gap 0.50 eV, as in HSE06. The band gap in HSE06 is 0.45 eV, and without phonons nothing is absorbed between the two.", "The transition across r²SCAN+rVV10's least direct gap is weak: its Kane energy 2|p|²/m is 0.18 eV, as a mean over polarisations. No transition at that point up to 3.0 eV higher has a mean Kane energy of 1 eV. But absorption is strong just above that gap, from transitions at other k-points, so this one doesn't describe the edge, which is given no Kane energy.", "Averaged over polarisations, absorption reaches 1 per μm (10⁴ cm⁻¹) at 0.50 eV, which is 0.04 eV above the band gap of 0.45 eV, and 10 per μm at 0.55 eV. At 589 nm (2.10 eV) it is 9.7 per μm.", "The polarisations' onsets lie close together: their spread, from where one reaches 1 per μm to where all do, is 0.02 eV.", "Up to 7 eV, the mean ε₂ has a peak of 24 at 0.6 eV.", "With the ions held, the mean permittivity is 18.43 in the static limit, for a long-wave index of 4.29 and a birefringence of 2.763. At 589 nm the mean refractive index is 2.42 (2.30 nearly perpendicular to the bc plane, 2.40 along b and 2.58 at 6° from c), with a birefringence of 0.284. That photon's energy lies above the direct gap, so the index there is the real part of a complex one, and can change fast with the wavelength. The mean index rises by 0.2096 from 656 to 486 nm, for an Abbe number of 6.8, which doesn't count, since the crystal absorbs at or near those wavelengths.", "Sunlight (AM1.5G) offers 66.8 mA/cm² above the band gap of 0.45 eV, of which a film 500 nm thick on a mirror, with no reflection at its front, absorbs 66.3. With only the radiative loss of a perfect absorber with that gap, the film's efficiency would be 12.2%.", "The shift exceeds the gap that it corrects, so the strength of the absorption near the edge is uncertain. In a magnet one shift for all transitions is crude, and those within an ion's own shell, which colour many such crystals, are missing. Local fields would lower the index and the absorption most for light polarised perpendicular to its layers.", "The remaining notes are on the crystal's structure and ground state.", "Calculated moments can open a gap as narrow as this crystal's in one that is really a metal, as r²SCAN's do in TaSe₂, though a real gap may also be wider."], "on_the_method": {"known_error": "Our tests don't cover a spectrum that fails its checks."}}, "run_times": {"this_property": ["HSE06 single point with band energies, 3 runs (20 atoms, 24 k-points, spin-polarised): from 1.9 min (bands at 6 k-points) to 4.1 min (bands at 15 k-points) on 16 vCPUs (AMD EPYC), summing to 10 min.", "PBEsol+U single point, 2 runs (20 atoms, 9 k-points, spin-polarised): 9 to 11 s each on 4 vCPUs (AMD EPYC).", "PBEsol+U search for the lowest filling of the orbitals (20 atoms, 9 k-points, spin-polarised, light settings): 10 s on 4 vCPUs (AMD EPYC).", "HSE06 single point with band energies (20 atoms, 24 k-points, bands at 6 k-points, spin-polarised): 9.2 min on 16 vCPUs (AMD EPYC).", "r²SCAN+rVV10 single point with independent-particle optics, 2 runs (20 atoms, 240 k-points, spin-polarised): 1.8 min (1 k-point for the optics, 35 empty bands) and 27 min (89 empty bands) on 16 vCPUs (AMD EPYC).", "Together these used 13 vCPU-hours."]}}